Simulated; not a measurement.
{"formula": "CaY2Te4", "space_group": "P2/m", "property": "spin–orbit splittings at the band edges", "method": {"name": "r²SCAN with spin–orbit coupling", "program": "dft", "known_error": "In our tests on 11 semiconductors with no atom heavier than tellurium, r²SCAN's split-off energies were typically 5% under the measured ones (in Carrier and Wei, arXiv:cond-mat/0403409), while its gaps are usually too narrow, and its spin splittings have had only one test against measurement (Sakano et al., arXiv:1205.3005)."}, "notes": ["The bands, and so the gap, were made self-consistent with spin–orbit coupling, with no atom moved.", "The crystal has an inversion, which with time reversal keeps every level twofold, so no band's spins are split.", "The remaining notes are on the crystal's structure and ground state.", "Without spin–orbit coupling, a narrow gap in r²SCAN+rVV10 of a compound of Sb, Te, Hg or Tl can be too wide as well as too narrow.", "With spin–orbit coupling a gap in r²SCAN+rVV10 is usually too narrow, so it needn't be nearer the real one than the gap without."], "structure": {"cell": {"a": 7.498, "b": 4.386, "c": 7.654, "beta": 108.14}, "sites": [["Ca", "1a", 0, 0, 0], ["Y", "1f", 0, 0.5, 0.5], ["Y", "1g", 0.5, 0, 0.5], ["Te", "2m", 0.2474, 0, 0.7409], ["Te", "2n", 0.2597, 0.5, 0.2526]], "relaxed_in": "r²SCAN+rVV10", "starting_structure": "a calculated one from the Materials Project"}, "values": {"r²SCAN_gap_without_the_coupling_eV": 0.9, "r²SCAN_gap_with_the_coupling_eV": 0.62, "valence_top_at": "Γ", "conduction_bottom_at": "Γ", "valence_split_off_energy_eV": 0.88, "valence_spin_splitting_meV": 0, "valence_spin_splitting_coefficient_α_eV_Å": 0, "conduction_spin_splitting_meV": 0, "conduction_spin_splitting_coefficient_α_eV_Å": 0}, "ground_state": {"method": "r²SCAN+rVV10", "program": "dft", "energy_above_hull_meV_per_atom": 13, "magnetic_order": "none"}, "notes_on_the_results": {"notes": ["Without the coupling, the valence edge at Γ has three levels within 159 meV. With it, the second pair of levels there lies 106 meV lower than the first, and the third 943 meV lower. That fits one threefold level which the crystal field has split, with a split-off energy of 881 meV, though the levels' orbitals weren't examined.", "Without the coupling, the conduction edge isn't a threefold level that lies clear of the other bands, so it gets no split-off energy."]}, "run_times": {"this_property": ["r²SCAN single point, 2 runs (7 atoms): 7 s (36 k-points) and 22 s (150 k-points) on 4 vCPUs (Intel Xeon).", "r²SCAN single point with band energies, 2 runs (7 atoms, 96 k-points): 9 s (bands at 5 k-points) and 33 s (bands at 134 k-points) on 4 vCPUs.", "r²SCAN+SOC single point with band energies (7 atoms, 54 k-points, with a search for the band edges over many further k-points): 9 s on 16 vCPUs (AMD EPYC).", "Together these used 7.1 vCPU-minutes."]}}